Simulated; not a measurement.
{"formula": "FeSn", "space_group": "P6/mmm", "property": "surface energy and work function", "of": {"face": "(1 0 -1 0)", "termination": "half a plane of FeSn, with Sn at 1.53 Å beneath it as cut"}, "method": {"name": "r²SCAN on a slab", "program": "dft", "known_error": "In our r²SCAN tests on four faces of Fe and Ni, work functions were 0.25 to 1.0 eV too low, and Fe's mean surface energy matched measurement; other magnets' are untested."}, "notes": ["The slab was started in the crystal's magnetic order, and no other was tried at the face.", "The surface stress is rough: in our test on one face of a metal, it went from 0.8 to 1.9 N/m with the mesh and the thickness.", "The moments are sizes, for each element's outermost atoms, however deep those lie. Each is within a sphere whose radius is about 0.4 of its atom's shortest bond, so a change in that bond at the face changes the value by that alone.", "The cut leaves half of one plane on each side, and a face that ends in a whole plane can have very different values.", "The cut breaks 16.7 Fe–Sn (2.65 to 2.73 Å), 8.3 Fe–Fe (2.65 Å) and 4.2 Sn–Sn (3.07 Å) bonds per nm², for the two new faces together.", "The slab is bare and stoichiometric. A learned potential (PET-OMat) chose its cut and starting positions, from which r²SCAN relaxed it. A reconstruction may have been missed, and no other thickness was tried.", "The values leave out spin–orbit coupling.", "The remaining notes are on the crystal's structure and ground state.", "r²SCAN puts the magnetic metals Cr, Fe and Co too low in energy beside many of their compounds, so one that has been made can seem unstable, most of all where that element is among its competing phases. r²SCAN puts grey tin, the reference for Sn, about 0.1 eV per atom too far below white tin, the metal (against the real difference in Mehl et al., arXiv:2010.07168). So a metal's formation energy can be about 0.1 eV too high for each Sn atom, as our fit to measured intermetallics also finds, with a wide scatter. That changes its energy above the hull only where elemental Sn is a competing phase.", "r²SCAN can give a metal moments that are too large, or that the real one lacks, and can choose the wrong order."], "values": {"surface_energy_J_per_m2": 1.02, "work_function_eV": 4.32, "tensile_surface_stress_averaged_over_directions_N_per_m": 1.5, "outer_atoms_move_out_from_slab_middle_A": {"Fe": -0.27, "Sn": 0.06}, "moment_within_spheres_of_topmost_atoms_μB": {"Fe": 2.71}, "their_moment_within_spheres_in_the_crystal_μB": {"Fe": 2.6}}, "measured": ["Measured on FeSn (hexagonal kagome (alternating Fe3Sn and Sn2 layers), P6/mmm): work function 4.1 eV (film, (0001) face, secondary electron cut-off photoemission)."], "structure": {"cell": {"a": 5.31, "c": 4.515}, "sites": [["Fe", "3f", 0.5, 0, 0], ["Sn", "1a", 0, 0, 0], ["Sn", "2d", "1/3", "2/3", 0.5]], "relaxed_in": "r²SCAN", "starting_structure": "a measured one from the Crystallography Open Database", "slab": {"atoms": 36, "thickness_A": 13.8, "surface_cell": {"a": 5.31, "b": 9.03, "gamma": 90.0}}}, "ground_state": {"method": "r²SCAN", "program": "dft", "energy_above_hull_meV_per_atom": 69, "magnetic_order": "ferromagnetic"}, "notes_on_the_results": {"notes": ["Another cut of this face gives 1.09 J/m², as the mean of its two sides."]}, "run_times": {"this_property": ["The learned potential PET-OMat, first guess at the structure, which DFT may not use (6 atoms): 8 s on 4 vCPUs (Intel Xeon).", "The learned potential PET-OMat, screening and relaxations of candidate slabs, 3 runs (at most 96 atoms): from 31 s (1 face) to 2.2 min (12 faces) on 16 vCPUs, summing to 3.4 min.", "r²SCAN relaxation in a fixed cell, 6 runs (spin-polarised, cell with vacuum): from 94 s (18 atoms, 49 k-points, 3 steps) to 29 min (48 atoms, 21 k-points, 10 steps) on 16 vCPUs, summing to 67 min.", "r²SCAN single point, 10 runs (spin-polarised): from 69 s (6 atoms, 2,541 k-points) to 17 min (48 atoms, 55 k-points, cell with vacuum) on 16 vCPUs, summing to 54 min.", "r²SCAN single point, 2 runs (6 atoms, spin-polarised): 72 s (1,815 k-points) and 4.4 min (1,980 k-points) on 4 vCPUs (AMD EPYC).", "Together these used 33 vCPU-hours.", "These runs were for 6 cuts of its faces together."]}}